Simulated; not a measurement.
{"formula": "Rb2HgNpCl6", "space_group": "R3", "property": "electric field gradients and quadrupole couplings", "method": {"name": "r²SCAN+U (U = 1 eV on Np)", "program": "dft", "known_error": "These runs use the DFT code's usual PAW data, as the ground state did."}, "notes": ["The gradients are for atoms at rest. Vzz is the tensor's principal value of largest size. A coupling is the size of eQVzz/h, for the isotope's tabulated quadrupole moment Q (Stone, IAEA, INDC(NDS)-0833, 2021). A site's number counts its element's sites in the structure's order.", "Spin–orbit coupling is left out, which can move the gradients at and beside Hg and Np. In our tests it moved some heavy elements' by next to nothing, and Bi's in Bi₂Se₃ by over half.", "We haven't compared a gradient at Hg with measurement, so the known error doesn't cover it.", "The gradients are those of the magnetic state, whose order, uneven filling of the orbitals or slight distortion can give a site a gradient or an asymmetry that the structure's symmetry forbids. Where it makes a site's atoms differ, the largest is given. An NQR line leaves out the hyperfine field of that order, which would split it.", "The remaining notes are on the crystal's structure and ground state.", "The ground state's moments on neptunium are the spins alone, without the orbital moments that spin–orbit coupling brings. The real moments on neptunium, and their order, may be quite different, or they may vanish.", "r²SCAN+U can choose the wrong magnetic order, or give one to a crystal that really has none."], "caution": "The crystal's structure or ground state is in some doubt; see the notes after the results.", "structure": {"cell": {"a": 8.018, "c": 21.967}, "sites": [["Rb", "3a", 0, 0, 0], ["Rb", "3a", 0, 0, 0.4734], ["Hg", "3a", 0, 0, 0.1755], ["Np", "3a", 0, 0, 0.6674], ["Cl", "9b", 0.0206, 0.75, 0.5957], ["Cl", "9b", 0.0664, 0.3915, 0.401]], "relaxed_in": "r²SCAN+U (U = 1 eV on Np)", "starting_structure": "a calculated one from the Alexandria database"}, "values": {"sites": {"Rb1": {"Vzz_1e21_V_per_m2": 1.67, "asymmetry": 0.0, "isotope": "87Rb", "quadrupole_coupling_size_MHz": 5.39, "highest_NQR_line_MHz": 2.69}, "Rb2": {"Vzz_1e21_V_per_m2": -0.93, "asymmetry": 0.0, "isotope": "87Rb", "quadrupole_coupling_size_MHz": 3.01, "highest_NQR_line_MHz": 1.5}, "Hg": {"Vzz_1e21_V_per_m2": 1.02, "asymmetry": 0.0, "Vzz_axis": "along c (towards a neighbouring Rb)", "isotope": "201Hg", "quadrupole_coupling_size_MHz": 9.58, "highest_NQR_line_MHz": 4.79}, "Np": {"Vzz_1e21_V_per_m2": null}, "Cl1": {"Vzz_1e21_V_per_m2": 4.8, "asymmetry": 0.42, "isotope": "35Cl", "quadrupole_coupling_size_MHz": 9.48, "highest_NQR_line_MHz": 4.88}, "Cl2": {"Vzz_1e21_V_per_m2": 5.14, "asymmetry": 0.33, "isotope": "35Cl", "quadrupole_coupling_size_MHz": 10.2, "highest_NQR_line_MHz": 5.17}}}, "ground_state": {"method": "r²SCAN+U", "program": "dft", "energy_above_hull_meV_per_atom": 103, "magnetic_order": "ferromagnetic", "kind_of_order_is_decided_in_this_method": false}, "notes_on_the_results": {"notes": ["In 10²¹ V/m², Vzz comes out as −0.88 (asymmetry 0.00) at Np. That isn't given as a value, since the f shell may be partly filled, and this calculation can't be relied on for which of its orbitals are filled.", "The remaining notes are on the crystal's structure and ground state.", "The magnetic order is undecided, since the lowest states are too close to rank with confidence. The spins lie 8.0 Å or more apart and hardly couple, so they would be paramagnetic at all but the lowest temperatures.", "The electrons with a U may settle in several states, and this is the lowest that a search found in this cell."]}, "run_times": {"this_property": ["r²SCAN+U single point with electric field gradients (10 atoms, 128 k-points, spin-polarised): 3.0 min on 4 vCPUs (Intel Xeon)."]}}